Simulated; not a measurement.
{"formula": "Rb2AlH2F3", "space_group": "Cmmm", "property": "spin–orbit splittings at the band edges", "method": {"name": "r²SCAN with spin–orbit coupling", "program": "dft", "known_error": "In our tests on 11 semiconductors with no atom heavier than tellurium, r²SCAN's split-off energies were typically 5% under the measured ones (in Carrier and Wei, arXiv:cond-mat/0403409), while its gaps are usually too narrow, and its spin splittings have had only one test against measurement (Sakano et al., arXiv:1205.3005)."}, "notes": ["The bands, and so the gap, were made self-consistent with spin–orbit coupling, with no atom moved.", "The crystal has an inversion, which with time reversal keeps every level twofold, so no band's spins are split.", "The remaining notes are on the crystal's structure and ground state.", "The gap in r²SCAN is typically 20 to 30% too narrow, by our tests."], "structure": {"cell": {"a": 8.458, "b": 8.938, "c": 3.818}, "sites": [["Rb", "4e", 0.25, 0.25, 0], ["Al", "2c", 0.5, 0, 0.5], ["H", "4h", 0.2994, 0, 0.5], ["F", "2b", 0.5, 0, 0], ["F", "4j", 0, 0.2963, 0.5]], "relaxed_in": "r²SCAN", "starting_structure": "a calculated one, made by putting other elements into a structure from the Materials Project or the Crystallography Open Database and relaxing it with the learned potential PET-OMat"}, "values": {"r²SCAN_gap_without_the_coupling_eV": 5.01, "r²SCAN_gap_with_the_coupling_eV": 5.01, "valence_top_at": "Γ", "conduction_bottom_at": "Γ", "valence_spin_splitting_meV": 0, "valence_spin_splitting_coefficient_α_eV_Å": 0, "conduction_spin_splitting_meV": 0, "conduction_spin_splitting_coefficient_α_eV_Å": 0}, "ground_state": {"method": "r²SCAN", "program": "dft", "energy_above_hull_meV_per_atom": 27, "magnetic_order": "none"}, "notes_on_the_results": {"notes": ["Without the coupling, neither edge is a threefold level that lies clear of the other bands, so no split-off energy is given."]}, "run_times": {"this_property": ["r²SCAN+SOC single point with band energies (8 atoms, 64 k-points, with a search for the band edges over many further k-points): 5 s on 16 vCPUs (Intel Xeon)."]}}